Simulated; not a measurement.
{"formula": "PdGeTe4", "space_group": "P2/m", "property": "plasma frequency and Fermi velocity", "method": {"name": "r²SCAN+rVV10", "program": "The DFT code and BoltzTraP2 26.3.1", "known_error": "In our tests on 28 metals, its plasma frequencies missed the measured ones by 13% in the median and were mostly too high, most of all in the magnets Fe and FeSn, at 1.7 and 2.6 times the measured."}, "notes": ["BoltzTraP2 interpolated the bands from 2664 irreducible k-points. The sums over the Fermi surface are at 300 K, without spin–orbit coupling. The plasma frequency is Drude's, unscreened. All electrons are taken to have one mean free path λ, which isn't calculated. Correlations that make electrons heavier are left out."], "structure": {"cell": {"a": 5.333, "b": 4.09, "c": 7.023, "beta": 90.07}, "sites": [["Pd", "1a", 0, 0, 0], ["Ge", "1f", 0, 0.5, 0.5], ["Te", "2m", 0.2886, 0, 0.6815], ["Te", "2n", 0.2742, 0.5, 0.1539]], "relaxed_in": "r²SCAN+rVV10", "starting_structure": "a calculated one from the Alexandria database"}, "values": {"plasma_frequency_eV": 5.56, "rms_fermi_velocity_1e5_m_per_s": 8.74, "resistivity_times_mean_free_path_1e-16_ohm_m2": 14.5, "lowest_plasma_frequency_eV": 5.29, "highest_plasma_frequency_eV": 6.03, "resistivity_times_mean_free_path_along_best_axis_1e-16_ohm_m2": 12.5, "resistivity_times_mean_free_path_along_worst_axis_1e-16_ohm_m2": 15.9}, "ground_state": {"method": "r²SCAN+rVV10", "program": "dft", "energy_above_hull_meV_per_atom": 23, "magnetic_order": "none"}, "notes_on_the_results": {"notes": ["The plasma frequency is 6.03 eV at 7° from a, 5.33 along b and 5.29 at 7° from the normal to the ab plane, with a root mean square of 5.56. On their own k-mesh, these sums have 0.40 states per eV and atom at the Fermi level.", "The resistivity times λ is 12.5 × 10⁻¹⁶ Ω m² at 13° from a, 15.7 at 13° from the normal to the ab plane and 15.9 along b, with a harmonic mean of 14.5."]}, "run_times": {"this_property": ["r²SCAN+rVV10 single point with band energies, 8 runs (6 atoms, 280 k-points): from 9 s (bands at 320 k-points) to 20 s (bands at 1,332 k-points) on 16 vCPUs (AMD EPYC), summing to 1.8 min.", "BoltzTraP2, band interpolation and Boltzmann transport, 4 runs (6 atoms, 5 bands): from 7 s (140 irreducible k-points) to 39 s (2,664 irreducible k-points) on 4 vCPUs (AMD EPYC), summing to 63 s.", "Together these used 33 vCPU-minutes."]}}